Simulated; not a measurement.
{"formula": "CaSeO4", "space_group": "P6_422", "property": "effective masses", "method": {"name": "r²SCAN without spin–orbit coupling or phonons, as the bare bands' conductivity masses, averaged over each edge's carriers at 300 K", "program": "The DFT code and BoltzTraP2 26.3.1", "known_error": "We have no test on bands as narrow as its holes', whose masses depend strongly on the functional, and whose real carriers often hop as small polarons, while in our tests the electrons' masses of 12 semiconductors were 8% off HSE06's."}, "notes": ["A carrier's mass is the harmonic mean over directions.", "The distance to the next band is the least at one k-point, among the states within 0.1 eV of the edge.", "A density-of-states mass gives the effective density of states at 300 K, and can lie under the conductivity mass where a band isn't parabolic.", "The remaining notes are on the crystal's structure and ground state.", "The gap in r²SCAN is typically 20 to 30% too narrow, by our tests."], "caution": "The crystal's structure or ground state is in some doubt; see the notes after the results.", "values": {"electron_mass_mₑ": 0.61, "electron_masses_by_direction_mₑ": {"in the ab plane": 0.7, "along c": 0.5}, "electron_density_of_states_mass_mₑ": 0.61, "effective_density_of_conduction_states_at_300_K_per_cm3": 1.2e+19, "conduction_bottom_at": "Γ", "distance_to_the_next_conduction_band_eV": 1.14, "hole_mass_mₑ": 5.2, "hole_masses_by_direction_mₑ": {"in the ab plane": 5.6, "along c": 4.5}, "hole_density_of_states_mass_mₑ": 4.5, "effective_density_of_valence_states_at_300_K_per_cm3": 2.4e+20, "valence_top_at": "Γ", "distance_to_the_next_valence_band_eV": 0.1}, "structure": {"cell": {"a": 7.177, "c": 6.612}, "sites": [["Ca", "3c", 0.5, 0, 0], ["Se", "3d", 0.5, 0, 0.5], ["O", "12k", 0.1434, 0.4423, 0.679]], "relaxed_in": "r²SCAN", "starting_structure": "a guess, made by putting other elements into another crystal's structure, and relaxing or resizing it with learned potentials"}, "ground_state": {"method": "r²SCAN", "program": "dft", "energy_above_hull_meV_per_atom": 21, "magnetic_order": "none"}, "notes_on_the_results": {"notes": ["The remaining notes are on the crystal's structure and ground state.", "The crystal lies 21 meV per atom above another structure of this formula, one from the Materials Project in space group Cmce."]}, "run_times": {"this_property": ["r²SCAN single point with band energies, 2 runs (18 atoms, 4×4×4 k-mesh): 23 s (bands at 28 k-points) and 25 s (bands at 35 k-points) on 4 vCPUs (AMD EPYC).", "r²SCAN single point with band energies, 3 runs (18 atoms, 4×4×4 k-mesh): from 15 s (bands at 68 k-points) to 46 s (bands at 320 k-points) on 16 vCPUs (AMD EPYC), summing to 90 s.", "BoltzTraP2, band interpolation and Boltzmann transport (18 atoms, 7 bands, 111 irreducible k-points): 7 s on 4 vCPUs (AMD EPYC).", "Together these used 28 vCPU-minutes."]}}